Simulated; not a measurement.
{"formula": "Na2TiV2O6", "space_group": "C2/m", "property": "electric field gradients and quadrupole couplings", "method": {"name": "r²SCAN+U (U = 1.4 eV on Ti and 1 eV on V)", "program": "dft", "known_error": "In our tests on 74 crystals, none a known magnet or with a U, 83 quadrupole couplings lay typically 10% from the measured ones, but small ones can be far off, and in four salts with nearly degenerate d orbitals Fe's Mössbauer splittings were mostly 1.6 to 3 times too large."}, "notes": ["The gradients are for atoms at rest. Vzz is the tensor's principal value of largest size. A coupling is the size of eQVzz/h, for the isotope's tabulated quadrupole moment Q (Stone, IAEA, INDC(NDS)-0833, 2021). A site's number counts its element's sites in the structure's order.", "The gradients are those of the magnetic state, whose order, uneven filling of the orbitals or slight distortion can give a site a gradient or an asymmetry that the structure's symmetry forbids. Where it makes a site's atoms differ, the largest is given. An NQR line leaves out the hyperfine field of that order, which would split it.", "The remaining notes are on the crystal's structure and ground state.", "In our tests on oxides, the gap in r²SCAN with a U missed measured ones by 0.5 eV on average, and was about as often too wide as too narrow.", "r²SCAN+U can choose the wrong magnetic order, or give one to a crystal that really has none."], "caution": "Some of these results are doubtful; see the notes after them.", "structure": {"cell": {"a": 5.207, "b": 8.849, "c": 5.748, "beta": 108.15}, "sites": [["Na", "4g", 0, 0.1706, 0], ["Ti", "2c", 0, 0, 0.5], ["V", "4h", 0, 0.3347, 0.5], ["O", "4i", 0.2587, 0, 0.3098], ["O", "8j", 0.2195, 0.1663, 0.6924]], "relaxed_in": "r²SCAN+U (U = 1.4 eV on Ti and 1 eV on V)", "starting_structure": "a calculated one from the Alexandria database"}, "values": {"sites": {"Na": {"Vzz_1e21_V_per_m2": -1.1, "asymmetry": 0.04, "Vzz_axis": "at 42° to its shortest bond (to O)", "isotope": "23Na", "quadrupole_coupling_size_MHz": 2.76, "highest_NQR_line_MHz": 1.38}, "Ti": {"Vzz_1e21_V_per_m2": 2.16, "asymmetry": 0.41, "isotope": "49Ti", "quadrupole_coupling_size_MHz": 12.9, "highest_NQR_line_MHz": 2.72}, "V": {"Vzz_1e21_V_per_m2": -6.13, "asymmetry": 0.86, "isotope": "51V", "quadrupole_coupling_size_MHz": 7.71, "highest_NQR_line_MHz": 1.52}, "O1": {"Vzz_1e21_V_per_m2": -2.0, "asymmetry": 0.3, "isotope": "17O", "quadrupole_coupling_size_MHz": 1.24, "highest_NQR_line_MHz": 0.365}, "O2": {"Vzz_1e21_V_per_m2": 0.73, "asymmetry": 0.22, "isotope": "17O", "quadrupole_coupling_size_MHz": 0.452, "highest_NQR_line_MHz": 0.134}}}, "ground_state": {"method": "r²SCAN+U", "program": "dft", "energy_above_hull_meV_per_atom": 6, "magnetic_order": "antiferromagnetic"}, "notes_on_the_results": {"notes": ["Where the asymmetry is near 1, Vzz's sign and axis say little.", "The remaining notes are on the crystal's structure and ground state.", "The electrons with a U may settle in several states, and this is the lowest that a search found in this cell."]}, "run_times": {"this_property": ["r²SCAN+U single point with electric field gradients (22 atoms, 180 k-points, spin-polarised): 13 s on 16 vCPUs (AMD EPYC)."]}}